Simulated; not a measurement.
{"material": "Fm-3m Ir(111) on Pm-3m ZrRh₃(111)", "family": "joints between two conductors", "design": {"substrate": "ZrRh3", "film": "Ir", "fit": 1}, "method": "One abrupt interface between two stoichiometric slabs in vacuum, at 0 K, with the film strained to the substrate. Indices are on the axes of each space group's standard setting. Each crystal was relaxed beforehand in r²SCAN+rVV10 in VASP. The learned potential PET-MAD ranked its faces and endings, and with D3 chose the arrangement, and but for magnetic metals and some other magnets set the film's thinning and inner displacements and each slab's far face, which DFT holds as they are. r²SCAN+rVV10 in our DFT code (PAW, 480 eV, dipole correction) relaxed up to 6 Å on each side of the interface, and the same atoms of each slab alone, for up to three pairs of endings. The values are those of the pair with the highest work of separation less the cost of its two cuts, which is the potential's less what the bare slabs gain in DFT.", "check_against_measurements": {"summary": "The works were compared with published values for 30 pairs. The 6 pairs of solid elements, whose values rest on estimated surface energies, were 0.27 J/m² off (root mean square), but the 24 of a metal on a carbide, nitride or boride, mostly measured as liquid drops and then raised by 28% (the median by which the solid metals' calculated surface energies exceed their liquids' measured surface tensions), were 1.3 J/m² too high on average, and their differences hardly beat predicting none (1.15 against 1.26 J/m²). The work functions of 41 faces, nearly all of elements, were 0.31 eV off, and 0.11 eV too low on average. Works between other compounds, and the distance, are unchecked. About a fifth of the library was added after this comparison: most of its magnets, ordered alloys and semimetals, every crystal of over 24 atoms, and those with Pr, Nd or a noble gas.", "properties": {"work of separation": {"bar": "missed, with an error in a change of 1.18 J/m², against a bar of 0.45 and 1.44 for predicting no change", "least_change_taken_as_resolved": "1.45 J/m²"}, "contact potential": {"bar": "missed, with an error in a change of 0.41 eV, against a bar of 0.30 and 0.82 for predicting no change", "least_change_taken_as_resolved": "0.45 eV"}}}, "warnings": ["Nothing tests how far the two crystals would react in time, or whether this interface could be grown. Other faces, endings or oxygen contents can give very different values."], "substrate": {"formula": "ZrRh3", "space_group": "Pm-3m", "lattice_lengths_A": [3.922, 3.922, 3.922], "face": "(111)", "cells_in_the_ending": 1, "outer_planes_before_relaxing": "ZrRh₃, ZrRh₃ at 2.3 Å", "on_the_relaxed_bare_face": "each element's outermost atom lies at a depth of 0.0 Å for Rh and 0.1 Å for Zr", "bare_work_function_eV": 4.52}, "film": {"formula": "Ir", "space_group": "Fm-3m", "lattice_lengths_A": [3.833, 3.833, 3.833], "face": "(111)", "cells_in_the_ending": 1, "outer_planes_before_relaxing": "Ir, Ir at 2.2 Å", "note": "The lattice lengths are the unstrained crystal's, and the bare levels the strained film's.", "bare_work_function_eV": 5.58}, "fit": "4 cells of Ir(111) on 1 of ZrRh₃(111), with [01-1] along [10-1], in 26.6 Å² and 48 atoms; the film is strained by +2.3% and +2.3% in the plane and −1.0% along its normal", "values": {"work_of_separation_J_per_m2": 5.65, "shortest_distance_across_A": 2.71, "contact_potential_eV": 1.06}, "standard_errors": {}, "definitions": {"work_of_separation_J_per_m2": "The energy to part the interface into two relaxed slabs, with the film still strained.", "shortest_distance_across_A": "The shortest distance between an atom of the substrate and one of the film.", "contact_potential_eV": "The film's work function less the substrate's, on the bare faces that join."}, "search": ["the learned potential PET-MAD, with D3's dispersion, relaxed 32 placings, and has a work of separation of 5.67 J/m² for this one", "ZrRh₃ ends, before relaxing and in one cell of its face, in ZrRh₃, ZrRh₃ at 2.3 Å"], "other_endings": [], "bonding": "shortest distance across 2.71 Å (Ir–Rh, the film's atom first); contacts within 1.17 times their covalent radii and 0.7 Å of both atoms' shortest: Ir–Rh 33.8 per nm² at 2.71–2.72 Å, Ir–Zr 11.3 per nm² at 2.81–2.82 Å", "structure": {"cell_A": [[5.546, 0.0, 0.0], [-2.773, 4.803, 0.0], [0.0, 0.0, 38.4]], "symbols": "Zr Rh Rh Rh Zr Rh Rh Rh Zr Rh Rh Rh Zr Rh Rh Rh Zr Rh Rh Rh Zr Rh Rh Rh Ir Ir Ir Ir Ir Ir Ir Ir Ir Ir Ir Ir Ir Ir Ir Ir Ir Ir Ir Ir Ir Ir Ir Ir", "substrate_atoms": 24, "positions_from_the_learned_potential_A": [[2.78, 1.6, 7.05], [-1.38, 4.0, 7.03], [0.0, 1.61, 7.03], [1.38, 4.0, 7.03], [-0.0, 3.21, 9.23], [4.15, 0.8, 9.23], [2.77, 3.2, 9.23], [1.39, 0.81, 9.23], [2.77, 4.8, 11.49], [1.39, 2.4, 11.49], [0.0, 4.8, 11.49], [-1.39, 2.4, 11.49], [2.77, 1.6, 13.74], [-1.39, 4.0, 13.75], [0.0, 1.6, 13.75], [1.39, 4.0, 13.75], [-0.0, 3.2, 16.0], [4.15, 0.8, 16.0], [2.77, 3.19, 16.0], [1.39, 0.8, 16.0], [2.77, 4.8, 18.21], [1.42, 2.38, 18.28], [2.77, 0.03, 18.28], [4.13, 2.38, 18.28], [4.16, 0.8, 31.37], [4.16, 2.4, 29.24], [2.77, 1.6, 27.06], [4.16, 0.8, 24.85], [4.15, 2.39, 22.68], [2.77, 1.6, 20.5], [0.0, 3.2, 31.37], [2.77, 0.0, 29.24], [-1.39, 4.0, 27.06], [0.0, 3.2, 24.84], [2.77, 0.01, 22.68], [-1.36, 3.99, 20.48], [1.39, 0.8, 31.37], [1.39, 2.4, 29.24], [-0.0, 1.6, 27.06], [1.38, 0.8, 24.85], [1.4, 2.39, 22.68], [0.0, 1.63, 20.48], [2.77, 3.2, 31.37], [5.55, 0.0, 29.24], [1.38, 4.0, 27.06], [2.77, 3.21, 24.85], [2.77, 4.8, 22.65], [1.36, 3.99, 20.48]], "relaxed_positions_A": [[2.78, 1.6, 7.05], [-1.38, 4.0, 7.03], [0.0, 1.61, 7.03], [1.38, 4.0, 7.03], [-0.0, 3.21, 9.23], [4.15, 0.8, 9.23], [2.77, 3.2, 9.23], [1.39, 0.81, 9.23], [2.77, 4.8, 11.49], [1.39, 2.4, 11.49], [0.0, 4.8, 11.49], [-1.39, 2.4, 11.49], [2.78, 1.6, 13.74], [-1.39, 4.0, 13.75], [0.0, 1.6, 13.75], [1.39, 4.0, 13.75], [0.0, 3.2, 15.99], [4.16, 0.8, 16.01], [2.78, 3.19, 16.01], [1.4, 0.8, 16.01], [2.78, 4.8, 18.21], [1.43, 2.38, 18.31], [2.78, 0.03, 18.3], [4.14, 2.38, 18.3], [4.14, 0.81, 31.37], [4.14, 2.41, 29.24], [2.75, 1.61, 27.06], [4.16, 0.8, 24.87], [4.14, 2.4, 22.69], [2.78, 1.6, 20.52], [-0.02, 3.21, 31.37], [2.76, 0.01, 29.24], [-1.41, 4.01, 27.06], [-0.01, 3.21, 24.86], [2.77, 0.02, 22.69], [-1.35, 3.98, 20.5], [1.37, 0.81, 31.37], [1.37, 2.41, 29.24], [-0.02, 1.61, 27.06], [1.37, 0.8, 24.87], [1.4, 2.39, 22.69], [0.0, 1.63, 20.5], [2.76, 3.21, 31.37], [5.53, 0.01, 29.24], [1.37, 4.01, 27.06], [2.77, 3.21, 24.87], [2.77, 4.81, 22.65], [1.36, 3.98, 20.5]], "largest_force_eV_per_A": 0.016}, "run_times": ["structure search with the learned potential PET-MAD and D3 (48 atoms): 112 s on 16 vCPUs (AMD EPYC).", "r²SCAN+rVV10 relaxation of a slab in our DFT code, 3 runs (24 to 48 atoms): 30 to 136 s each on 16 vCPUs (AMD EPYC, Intel Xeon).", "r²SCAN+rVV10 single point of a slab in our DFT code, 3 runs (24 to 48 atoms): 30 to 113 s each on 16 vCPUs (AMD EPYC)."]}